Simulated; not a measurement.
{"material": "amorphous Y₀.₆Mg₀.₄O₁.₃ on GaN", "family": "amorphous insulators on GaN and silicon carbide", "design": {"channel": "GaN", "host": "Y", "guest": "Mg", "share": 0.4, "nitrogen": 0}, "what": "one cell of amorphous Y₀.₆Mg₀.₄O₁.₃", "formula": "Mg19Y28O61", "method": "Quenched from the melt with the learned potential PET-MAD, which also gave the vibrations, and relaxed with its cell in r²SCAN (our DFT code). The gap with vibrations is from one snapshot, so its difference from the gap at rest is noisy. A gap is at Γ. It passes over one filled level for every 20 anions, and up to as many empty ones that are spread over fewer than ten atoms. The optical permittivity is from r²SCAN in VASP.", "check_against_measurements": {"summary": "Barriers for holes were compared with 18 photoemission values from three groups, mostly of simple oxides on GaN. A change of insulator within one group's values was 0.63 eV off, against 1.03 eV for predicting no change, but among the metal oxides alone it was hardly better than predicting no change. Barriers for electrons failed the same check (1.6 eV off, no better than no change), and oxynitrides, the interface's own dipole and the other properties are unchecked.", "properties": {"barrier for holes": {"bar": "missed, with an error in a change of 0.63 eV, where 0.5 was allowed and predicting no change gives 1.03", "least_change_taken_as_resolved": "0.65 eV"}}, "failed": {"barrier for electrons": "an error in a change of 1.63 eV, against a bar of 0.50 and 1.60 for predicting no change"}}, "known_limit": "Against 12 measured cases on GaN and SiC, ten of this method's conduction edges were within about 0.8 eV, as often high as low. MgO's was about 3 eV too low, and that of an oxide of Al and Ti 1.5 eV too high. So a change in the barrier for electrons between insulators was no better than predicting none.", "caveats": ["By our own rule, a cell is partly crystallised if its cations' strongest Bragg peak is over half a perfect crystal's. Glassy ones have 0.15 to 0.4 of it, and some lie between.", "The hybrid's gaps of these glasses can miss those of real films by about 2 eV either way. Silica's is 9.9 eV against a measured 8.9 (Afanas'ev and Stesmans, 2000), and MgO's barriers on GaN are 2.3 eV for holes and 0.1 for electrons, against a measured 1.2 and 2.8 (Supardan and colleagues, 2019)."], "quench_ps": 13.8, "partly_crystallised": false, "density_g_cm3": 4.338, "optical_permittivity_zz": 3.51, "gap_ev": {"r2scan": 3.769, "hse06": 4.74, "dielectric_dependent_pbe0": 5.785, "dielectric_dependent_pbe0_with_vibrations": 5.497}, "cations": {"Mg": {"anions_around": 4.474, "median_bond_angstrom": 2.013}, "Y": {"anions_around": 6.071, "median_bond_angstrom": 2.284}}, "largest_force_left_ev_angstrom": 0.03, "structure_from_learned_potential": {"lattice_angstrom": [[11.462, 0.0, 0.0], [0.0, 11.462, 0.0], [0.0, 0.0, 11.462]], "sites_fractional": [["O", 0.3818, 0.751, 0.5367], ["Mg", 0.498, 0.8492, 0.2524], ["O", 0.8551, 0.7872, 0.4776], ["O", 0.6669, 0.3627, 0.0989], ["Y", 0.245, 0.3754, 0.4473], ["Mg", 0.4652, 0.6319, 0.1417], ["O", 0.4373, 0.3733, 0.4812], ["Y", 0.214, 0.5642, 0.2132], ["Mg", 0.6712, 0.0473, 0.393], ["O", 0.4611, 0.2016, 0.6616], ["O", 0.6097, 0.5983, 0.0471], ["Y", 0.4773, 0.5744, 0.4463], ["Y", 0.8181, 0.0065, 0.8277], ["Y", 0.9755, 0.4368, 0.4464], ["O", 0.2386, 0.3035, 0.629], ["O", 0.6386, 0.666, 0.7832], ["Mg", 0.4503, 0.9076, 0.5225], ["Mg", 0.9032, 0.2053, 0.4719], ["O", 0.8353, 0.5931, 0.3249], ["O", 0.3748, 0.9583, 0.2411], ["O", 0.3133, 0.7237, 0.1469], ["O", 0.144, 0.4379, 0.0783], ["O", 0.6674, 0.9168, 0.9215], ["O", 0.5816, 0.9028, 0.4053], ["O", 0.0857, 0.9676, 0.3703], ["Mg", 0.9407, 0.4668, 0.7069], ["Y", 0.206, 0.6806, 0.5028], ["O", 0.128, 0.5169, 0.5657], ["O", 0.9098, 0.3563, 0.0933], ["O", 0.08, 0.0718, 0.6014], ["O", 0.6099, 0.45, 0.324], ["O", 0.1551, 0.8918, 0.8522], ["O", 0.8674, 0.5399, 0.5667], ["Y", 0.4404, 0.1286, 0.2577], ["Y", 0.7142, 0.5282, 0.8894], ["Y", 0.0971, 0.046, 0.9676], ["Y", 0.0761, 0.2299, 0.7156], ["O", 0.178, 0.1888, 0.077], ["O", 0.8895, 0.8656, 0.7129], ["O", 0.9065, 0.6181, 0.7879], ["Y", 0.5861, 0.2382, 0.9619], ["O", 0.9656, 0.1422, 0.8603], ["Mg", 0.7635, 0.2978, 0.7008], ["Y", 0.2425, 0.4788, 0.7329], ["O", 0.1125, 0.8179, 0.6071], ["O", 0.9094, 0.9268, 0.9827], ["O", 0.6562, 0.0896, 0.2239], ["O", 0.8548, 0.6087, 0.0375], ["Y", 0.7858, 0.6969, 0.6447], ["Mg", 0.8737, 0.2564, 0.949], ["O", 0.619, 0.3712, 0.83], ["Y", 0.5055, 0.3829, 0.677], ["Y", 0.9623, 0.7774, 0.0716], ["Mg", 0.5203, 0.3965, 0.1838], ["O", 0.6505, 0.6471, 0.5074], ["O", 0.4443, 0.7884, 0.9184], ["Y", 0.2556, 0.7687, 0.9661], ["Y", 0.0503, 0.7469, 0.7777], ["O", 0.3803, 0.4816, 0.1427], ["Mg", 0.352, 0.1988, 0.7894], ["O", 0.4544, 0.2513, 0.1127], ["O", 0.0868, 0.67, 0.9704], ["Y", 0.7782, 0.2369, 0.1986], ["Y", 0.9612, 0.9304, 0.5434], ["O", 0.5453, 0.1578, 0.42], ["O", 0.2992, 0.5564, 0.3856], ["O", 0.8419, 0.0521, 0.4298], ["Y", 0.2234, 0.9702, 0.6814], ["Mg", 0.1681, 0.1045, 0.4426], ["O", 0.8748, 0.8465, 0.2349], ["O", 0.7224, 0.1309, 0.7203], ["Mg", 0.9461, 0.7234, 0.3484], ["O", 0.0601, 0.2441, 0.409], ["O", 0.8488, 0.3889, 0.8416], ["O", 0.1055, 0.4403, 0.3102], ["Mg", 0.3973, 0.1817, 0.5107], ["Mg", 0.7353, 0.499, 0.4602], ["Y", 0.45, 0.7157, 0.7267], ["Mg", 0.5619, 0.0826, 0.7105], ["Mg", 0.5034, 0.9409, 0.8748], ["Mg", 0.6092, 0.7617, 0.9833], ["O", 0.7494, 0.1481, 0.9973], ["O", 0.6297, 0.8312, 0.1467], ["O", 0.0802, 0.4146, 0.8053], ["Y", 0.297, 0.3366, 0.0307], ["Mg", 0.9408, 0.0017, 0.291], ["O", 0.5243, 0.6841, 0.2943], ["O", 0.3543, 0.3595, 0.851], ["Y", 0.9992, 0.4932, 0.9643], ["O", 0.6683, 0.3787, 0.5759], ["O", 0.3192, 0.0231, 0.5237], ["O", 0.2091, 0.1158, 0.8111], ["O", 0.297, 0.2038, 0.364], ["Mg", 0.5944, 0.3176, 0.4359], ["Y", 0.2092, 0.8723, 0.2531], ["O", 0.1294, 0.8878, 0.0895], ["O", 0.4863, 0.9201, 0.6979], ["O", 0.9244, 0.3078, 0.6127], ["Y", 0.7441, 0.9714, 0.0962], ["O", 0.4799, 0.1062, 0.8731], ["O", 0.8244, 0.3283, 0.3672], ["Y", 0.7538, 0.5194, 0.1699], ["Y", 0.0618, 0.28, 0.1994], ["Y", 0.6996, 0.7594, 0.3554], ["O", 0.4134, 0.5443, 0.6501], ["O", 0.9314, 0.1256, 0.1793], ["O", 0.2512, 0.673, 0.7823], ["O", 0.1142, 0.7107, 0.3244]]}, "structure_after_r2scan": {"lattice_angstrom": [[11.421, -0.16, 0.109], [-0.16, 11.536, -0.14], [0.109, -0.14, 11.413]], "sites_fractional": [["O", 0.3869, 0.7531, 0.5293], ["Mg", 0.5077, 0.8413, 0.2472], ["O", 0.8638, 0.7786, 0.483], ["O", 0.6631, 0.3806, 0.1006], ["Y", 0.2479, 0.3729, 0.4488], ["Mg", 0.4579, 0.6282, 0.128], ["O", 0.4406, 0.3733, 0.4812], ["Y", 0.2135, 0.5592, 0.2188], ["Mg", 0.6715, 0.0511, 0.3887], ["O", 0.4669, 0.2089, 0.6617], ["O", 0.5957, 0.6093, 0.0263], ["Y", 0.4824, 0.5702, 0.4425], ["Y", 0.8185, 0.0075, 0.8207], ["Y", 0.977, 0.4222, 0.4545], ["O", 0.2431, 0.3012, 0.63], ["O", 0.6385, 0.6748, 0.7852], ["Mg", 0.4488, 0.9133, 0.5159], ["Mg", 0.8984, 0.1948, 0.4773], ["O", 0.8245, 0.5949, 0.3229], ["O", 0.3798, 0.9465, 0.246], ["O", 0.3116, 0.7178, 0.143], ["O", 0.1484, 0.4391, 0.0775], ["O", 0.6632, 0.9291, 0.9097], ["O", 0.5833, 0.9031, 0.4], ["O", 0.0853, 0.9659, 0.3689], ["Mg", 0.9444, 0.4668, 0.7102], ["Y", 0.2107, 0.6751, 0.5102], ["O", 0.1303, 0.5092, 0.5712], ["O", 0.9227, 0.3393, 0.0892], ["O", 0.0823, 0.0702, 0.6048], ["O", 0.6113, 0.4448, 0.3295], ["O", 0.1554, 0.8921, 0.8527], ["O", 0.873, 0.5383, 0.5658], ["Y", 0.4422, 0.1211, 0.2589], ["Y", 0.7188, 0.5346, 0.8899], ["Y", 0.094, 0.0425, 0.9681], ["Y", 0.0778, 0.2287, 0.7187], ["O", 0.177, 0.1838, 0.0792], ["O", 0.8923, 0.8628, 0.7133], ["O", 0.8999, 0.6181, 0.7901], ["Y", 0.586, 0.2484, 0.9621], ["O", 0.9676, 0.1389, 0.8601], ["Mg", 0.7608, 0.3025, 0.7038], ["Y", 0.2434, 0.4794, 0.7363], ["O", 0.1169, 0.8178, 0.6066], ["O", 0.9054, 0.9282, 0.9812], ["O", 0.6531, 0.0994, 0.2225], ["O", 0.8466, 0.6028, 0.0431], ["Y", 0.789, 0.6945, 0.6489], ["Mg", 0.8763, 0.2549, 0.9437], ["O", 0.6227, 0.3742, 0.8267], ["Y", 0.5062, 0.3913, 0.679], ["Y", 0.9516, 0.7773, 0.0686], ["Mg", 0.513, 0.3871, 0.1967], ["O", 0.6505, 0.6504, 0.5118], ["O", 0.4377, 0.7981, 0.9087], ["Y", 0.2508, 0.7696, 0.965], ["Y", 0.05, 0.7464, 0.7771], ["O", 0.3815, 0.4757, 0.1497], ["Mg", 0.3541, 0.2037, 0.789], ["O", 0.452, 0.2469, 0.1161], ["O", 0.0795, 0.6709, 0.9674], ["Y", 0.7768, 0.253, 0.1956], ["Y", 0.9678, 0.9261, 0.5422], ["O", 0.5444, 0.1557, 0.4235], ["O", 0.3031, 0.5531, 0.3877], ["O", 0.839, 0.0387, 0.4353], ["Y", 0.226, 0.9727, 0.6825], ["Mg", 0.1683, 0.103, 0.4439], ["O", 0.8797, 0.8354, 0.2417], ["O", 0.7282, 0.1321, 0.7148], ["Mg", 0.9494, 0.7116, 0.3489], ["O", 0.0572, 0.2346, 0.4121], ["O", 0.8505, 0.3901, 0.8467], ["O", 0.1073, 0.4303, 0.3139], ["Mg", 0.3962, 0.1861, 0.5135], ["Mg", 0.7397, 0.5029, 0.4581], ["Y", 0.4527, 0.7227, 0.7191], ["Mg", 0.5641, 0.09, 0.7065], ["Mg", 0.4988, 0.9512, 0.8702], ["Mg", 0.6048, 0.7695, 0.9629], ["O", 0.7447, 0.1578, 0.9951], ["O", 0.631, 0.8392, 0.1292], ["O", 0.0807, 0.4148, 0.8097], ["Y", 0.2961, 0.333, 0.0327], ["Mg", 0.9389, 0.996, 0.2918], ["O", 0.5498, 0.6708, 0.2762], ["O", 0.3562, 0.3648, 0.8528], ["Y", 0.9968, 0.4887, 0.9735], ["O", 0.671, 0.3858, 0.5797], ["O", 0.3187, 0.0256, 0.522], ["O", 0.21, 0.1186, 0.8133], ["O", 0.2984, 0.2021, 0.3643], ["Mg", 0.6017, 0.3143, 0.4413], ["Y", 0.2081, 0.8661, 0.2553], ["O", 0.1266, 0.885, 0.0921], ["O", 0.4822, 0.9287, 0.6924], ["O", 0.9265, 0.3052, 0.6171], ["Y", 0.7413, 0.9856, 0.0887], ["O", 0.479, 0.1152, 0.8721], ["O", 0.8208, 0.3158, 0.3774], ["Y", 0.7097, 0.5556, 0.1757], ["Y", 0.0599, 0.2689, 0.2032], ["Y", 0.7104, 0.7677, 0.3696], ["O", 0.4128, 0.5489, 0.6461], ["O", 0.9188, 0.1197, 0.1853], ["O", 0.2475, 0.6747, 0.7764], ["O", 0.1194, 0.7042, 0.333]]}, "run_times": ["r²SCAN and HSE06 on the channel's crystal in our DFT code (4 atoms): 11 s on 16 vCPUs (Intel Xeon).", "melt, quench and vibrations of the glass with PET-MAD, 6 runs (108 atoms): 1,832 to 1,926 s each on 4 vCPUs (AMD EPYC).", "r²SCAN relaxation of the glass in our DFT code, 6 runs (108 atoms): 109 to 269 s each on 16 vCPUs (AMD EPYC, Intel Xeon).", "levels of the glass in our DFT code, once with HSE06 and twice with dielectric-dependent PBE0, 6 runs (108 atoms): 342 to 834 s each on 16 vCPUs (AMD EPYC, Intel Xeon).", "melt and quench of the insulator on the channel with PET-MAD, 10 runs (292 atoms): 548 to 1,705 s each on 16 vCPUs (AMD EPYC, Intel Xeon).", "r²SCAN relaxation of the stack in our DFT code, 10 runs (382 atoms): 461 to 1,445 s each on 16 vCPUs (Intel Xeon)."]}